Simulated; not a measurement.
{"formula": "Nb2PtTe6", "space_group": "C2/m", "property": "orbital make-up of the electronic states", "method": {"name": "r²SCAN+rVV10, with Löwdin's projections of the states", "program": "our DFT code", "known_error": "In our tests on 61 crystals, our DFT code and VASP agreed within 0.05 eV on a centre and 1 point on a share nine times in ten, but another choice of orbitals often changes a share by 10 to 60% of itself, and typically moves a centre by 0.1 eV, or by 0.3 for an early metal's d and 0.7 for a metal's p."}, "notes": ["Our DFT code projects the states on free atoms' orbitals, made orthogonal by Löwdin's method, and our own script averages over energy, so counts and shares are approximate.", "A shell's centre is the mean energy of the middle 80% of its filled states, over all its element's atoms, and its marks are the means around their 10% and 90% points. Its count includes its share of the bonds, so a formally empty shell has one too.", "Energies are from the Fermi level, and states are counted down to −12 eV, or −17 for Nb 4d, Te 5s and Te 5p. A shell may have gaps between its marks, so its centre is a mean and needn't be a level. Weight in a distant band can pull a mark far out, and the centre too.", "Densities of states are of both spins, and are converged to about 5%, except beside narrow peaks and in dips. Those at the Fermi level are averaged over about 0.1 eV, so beside a steep edge they take in its tail.", "The rest of the states lies in shells that aren't named, such as most elements' outer s, or in no orbital, as between the atoms. Most metals' empty p shells aren't projected on, so their neighbours' counts and shares take in part of that weight.", "These states are calculated without spin–orbit coupling, which would split Pt 5d and Te 5p."], "values": {"filled_shells": {"Pt 5d": {"electrons_per_atom": 9.0, "centre_eV": -3.25, "lower_mark_eV": -5.2, "upper_mark_eV": -1.4}, "Nb 4d": {"electrons_per_atom": 4.3, "centre_eV": -2.58, "lower_mark_eV": null, "upper_mark_eV": -0.7}, "Te 5s": {"electrons_per_atom": 1.8, "centre_eV": -11.44, "lower_mark_eV": -12.5, "upper_mark_eV": -7.1}, "Te 5p": {"electrons_per_atom": 4.1, "centre_eV": -3.11, "lower_mark_eV": -5.4, "upper_mark_eV": -1.0}}, "states_at_the_fermi_level_per_eV_per_atom": 0.21, "mean_states_per_eV_per_atom_in_ranges_from_the_fermi_level": {"−1.5 to 0 eV": 0.68, "−0.3 to 0 eV": 0.34, "0 to 0.3 eV": 0.17, "0 to 1.5 eV": 0.41}, "shares_at_the_fermi_level_percent": {"Nb 4d": 44, "Te 5p": 42, "Pt 5d": 7, "Te 5s": 1, "the rest": 6}, "states_at_the_fermi_level_per_eV_per_atom_of_its_element": {"Pt 5d": 0.13, "Nb 4d": 0.42, "Te 5s": 0.005, "Te 5p": 0.13}}, "structure": {"cell": {"a": 13.77, "b": 3.573, "c": 11.277, "beta": 117.6}, "sites": [["Pt", "2a", 0, 0, 0], ["Nb", "4i", 0.3286, 0, 0.7164], ["Te", "4i", 0.0017, 0, 0.7676], ["Te", "4i", 0.2146, 0, 0.1219], ["Te", "4i", 0.3368, 0, 0.4594]], "relaxed_in": "r²SCAN+rVV10", "starting_structure": "a calculated one, made by putting other elements into a structure from the Materials Project or the Crystallography Open Database and relaxing it with the learned potential PET-OMat"}, "ground_state": {"method": "r²SCAN+rVV10", "program": "our DFT code", "energy_above_hull_meV_per_atom": 38, "magnetic_order": "none"}, "notes_on_the_results": {"notes": ["Part of Nb 4d lies far down, among the s bands, which pull its lower mark down to −7.4 eV, so that isn't given as a value.", "Within 1.5 eV of the Fermi level the density of states, per eV and atom and averaged over about 0.1 eV, is highest (1.20) at −1.35 eV. Within 1.5 eV of the Fermi level it is lowest (0.16) at +0.15 eV."]}, "run_times": {"this_property": ["Our DFT code, r²SCAN+rVV10 single point with density of states (9 atoms, 11×11×11 k-mesh, 19×19×19 k-mesh for the density of states): 5.6 min on 16 vCPUs (AMD EPYC)."]}}